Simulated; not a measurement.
{"material": "Si₀.₄₃₇₅Ge₀.₅₆₂₅/Si₀.₉₃₇₅Sn₀.₀₆₂₅ on Si(001)", "family": "junctions of silicon, germanium and tin", "design": {"substrate": "Si", "face": "001", "first": "Si0.4375Ge0.5625", "second": "Si0.9375Sn0.0625"}, "junction": "Si₀.₄₃₇₅Ge₀.₅₆₂₅/Si₀.₉₃₇₅Sn₀.₀₆₂₅ on Si(001)", "substrate": "Si", "face": "001", "method": "VASP. Each layer is strained to the substrate's lattice and relaxed in r²SCAN+rVV10. Its band edges are HSE06's, plus the shift that spin–orbit coupling gives the valence edge in r²SCAN. A superlattice of the two, relaxed in r²SCAN, lines them up. An alloy's conduction edge is the centre of its lowest unfolded valley. Its valence edge comes from the centre of its cell's three top levels, split again by the standard three-band formula, with its parents' calculated splitting under this strain and the cell's own strength of spin–orbit coupling.", "check_against_measurements": {"summary": "Against 19 measured junctions on (001), the barrier for holes missed by 0.10 eV on average, which passed narrowly. Most were measured by only one laboratory each, 17 have pure silicon as one side, and only three differ in tin, by up to 10%. The four barriers for electrons all join silicon to alloys with at most 35% germanium, so those in germanium-rich or tin alloys are unchecked, as are junctions of germanium with its tin alloys, the (110) face and the gaps.", "properties": {"barrier for holes": {"bar": "met", "least_change_taken_as_resolved": "0.2 eV"}, "barrier for electrons": {"bar": "missed, with only four measured junctions against the six needed, though those were 0.05 eV off on average", "least_change_taken_as_resolved": "0.2 eV"}}}, "limits": "The atoms are at rest and the interfaces abrupt. Each layer is taken as coherent and uniform, whether or not it could be grown so. This method's gaps are mostly too small, by up to about 0.3 eV in cubic III–V compounds, 0.5 in cubic II–VI ones and 0.9 in ZnO, so it can close a narrow gap that is really open. Against the centre of the top levels in cells of 256 atoms, in r²SCAN without spin–orbit coupling, an alloy's valence edge was mostly within 0.04 eV, but up to 0.12 too low in alloys of very unlike anions, whose highest, partly localised level lay up to 0.18 above it. The small cell also mixes the valleys, so the conduction edge can lie 0.3 eV above the cell's lowest level, and is then uncertain by about 0.1.", "definition": "A barrier is the step in energy that a carrier meets in passing from the first layer into the second, as the mean of the superlattice's two interfaces. For electrons it is the second layer's conduction edge less the first's, and for holes the first layer's valence edge less the second's.", "barriers_eV": {"HSE06": {"electrons": -0.22, "holes": 0.311}, "HSE06 with spin–orbit coupling": {"electrons": -0.22, "holes": 0.332}}, "alignment_as_calculated": "of type II, with electrons in the second layer and holes in the first, whose edges lie 0.51 eV apart", "first_layer": {"material": "Si0.4375Ge0.5625", "cell": "one special quasirandom structure of 32 atoms", "unstrained_a_by_Vegards_law_A": 5.555, "mean_strain_in_plane_percent": -2.21, "strain_along_growth_axis_percent": 1.36, "mean_tensile_stress_in_plane_GPa": -3.6, "mean_bond_lengths_A": {"Ge–Ge": 2.417, "Si–Ge": 2.376, "Si–Si": 2.338}, "band_gap_eV": {"HSE06": 0.798, "HSE06 with spin–orbit coupling": 0.733}, "HSE06_valleys_above_conduction_edge_eV": {"Δ": [0.0, 0.0, 0.31], "X": [0.14, 0.14, 0.43], "L": [0.56, 0.58, 0.57, 0.54], "Γ": [1.69]}, "splitting_of_top_two_valence_bands_from_its_parents_under_this_strain_eV": 0.1, "small_cells_own_highest_level_above_the_valence_edge_eV": 0.002, "structure_before_relaxing": {"cell_A": [[7.682, 0.0, 0.0], [0.0, 7.682, 0.0], [0.0, 0.0, 11.346]], "symbols": ["Si", "Ge", "Ge", "Si", "Si", "Si", "Ge", "Si", "Ge", "Ge", "Si", "Si", "Ge", "Ge", "Si", "Ge", "Ge", "Si", "Ge", "Si", "Ge", "Si", "Ge", "Ge", "Ge", "Ge", "Si", "Ge", "Ge", "Si", "Si", "Ge"], "positions_A": [[0.0, 0.0, 0.709], [1.92, 0.0, 2.127], [1.92, 1.92, 3.546], [0.0, 1.92, 4.964], [0.0, 0.0, 6.382], [1.92, 0.0, 7.801], [1.92, 1.92, 9.219], [0.0, 1.92, 10.637], [0.0, 3.841, 0.709], [1.92, 3.841, 2.127], [1.92, 5.762, 3.546], [0.0, 5.762, 4.964], [0.0, 3.841, 6.382], [1.92, 3.841, 7.801], [1.92, 5.762, 9.219], [0.0, 5.762, 10.637], [3.841, 0.0, 0.709], [5.762, 0.0, 2.127], [5.762, 1.92, 3.546], [3.841, 1.92, 4.964], [3.841, 0.0, 6.382], [5.762, 0.0, 7.801], [5.762, 1.92, 9.219], [3.841, 1.92, 10.637], [3.841, 3.841, 0.709], [5.762, 3.841, 2.127], [5.762, 5.762, 3.546], [3.841, 5.762, 4.964], [3.841, 3.841, 6.382], [5.762, 3.841, 7.801], [5.762, 5.762, 9.219], [3.841, 5.762, 10.637]]}, "structure_after_relaxing": {"cell_A": [[7.682, 0.0, 0.0], [0.0, 7.682, 0.0], [0.0, 0.0, 11.261]], "symbols": ["Si", "Ge", "Ge", "Si", "Si", "Si", "Ge", "Si", "Ge", "Ge", "Si", "Si", "Ge", "Ge", "Si", "Ge", "Ge", "Si", "Ge", "Si", "Ge", "Si", "Ge", "Ge", "Ge", "Ge", "Si", "Ge", "Ge", "Si", "Si", "Ge"], "positions_A": [[-0.029, 0.014, 0.704], [1.887, -0.02, 2.116], [1.914, 1.913, 3.576], [-0.008, 1.889, 4.97], [-0.001, -0.014, 6.335], [1.888, -0.023, 7.725], [1.882, 1.88, 9.151], [-0.01, 1.889, 10.579], [-0.0, 3.828, 0.676], [1.908, 3.864, 2.146], [1.884, 5.773, 3.544], [-0.007, 5.795, 4.918], [-0.03, 3.855, 6.305], [1.909, 3.861, 7.751], [1.911, 5.796, 9.122], [-0.007, 5.797, 10.524], [3.871, -0.016, 0.732], [5.795, -0.022, 2.117], [5.769, 1.88, 3.547], [3.85, 1.906, 4.947], [3.841, 0.012, 6.363], [5.793, -0.021, 7.725], [5.8, 1.914, 9.122], [3.849, 1.909, 10.552], [3.841, 3.858, 0.704], [5.774, 3.862, 2.145], [5.799, 5.797, 3.519], [3.848, 5.773, 4.888], [3.872, 3.826, 6.334], [5.775, 3.863, 7.749], [5.771, 5.77, 9.097], [3.848, 5.775, 10.494]]}}, "second_layer": {"material": "Si0.9375Sn0.0625", "cell": "one special quasirandom structure of 32 atoms", "unstrained_a_by_Vegards_law_A": 5.5, "mean_strain_in_plane_percent": -1.24, "strain_along_growth_axis_percent": 0.89, "mean_tensile_stress_in_plane_GPa": -2.2, "mean_bond_lengths_A": {"Si–Si": 2.35, "Si–Sn": 2.513}, "band_gap_eV": {"HSE06": 0.889, "HSE06 with spin–orbit coupling": 0.846}, "HSE06_valleys_above_conduction_edge_eV": {"Δ": [0.0, 0.0, 0.15], "X": [0.14, 0.12, 0.23], "L": [1.04, 1.06, 1.06, 1.04], "Γ": [2.07]}, "splitting_of_top_two_valence_bands_from_its_parents_under_this_strain_eV": 0.062, "small_cells_own_highest_level_above_the_valence_edge_eV": 0.03, "structure_before_relaxing": {"cell_A": [[7.682, 0.0, 0.0], [0.0, 7.682, 0.0], [0.0, 0.0, 11.129]], "symbols": ["Si", "Si", "Si", "Si", "Si", "Si", "Si", "Si", "Si", "Si", "Si", "Si", "Si", "Si", "Si", "Si", "Si", "Si", "Si", "Si", "Si", "Sn", "Si", "Si", "Si", "Si", "Si", "Si", "Si", "Si", "Si", "Sn"], "positions_A": [[0.0, 0.0, 0.696], [1.92, 0.0, 2.087], [1.92, 1.92, 3.478], [0.0, 1.92, 4.869], [0.0, 0.0, 6.26], [1.92, 0.0, 7.651], [1.92, 1.92, 9.043], [0.0, 1.92, 10.434], [0.0, 3.841, 0.696], [1.92, 3.841, 2.087], [1.92, 5.762, 3.478], [0.0, 5.762, 4.869], [0.0, 3.841, 6.26], [1.92, 3.841, 7.651], [1.92, 5.762, 9.043], [0.0, 5.762, 10.434], [3.841, 0.0, 0.696], [5.762, 0.0, 2.087], [5.762, 1.92, 3.478], [3.841, 1.92, 4.869], [3.841, 0.0, 6.26], [5.762, 0.0, 7.651], [5.762, 1.92, 9.043], [3.841, 1.92, 10.434], [3.841, 3.841, 0.696], [5.762, 3.841, 2.087], [5.762, 5.762, 3.478], [3.841, 5.762, 4.869], [3.841, 3.841, 6.26], [5.762, 3.841, 7.651], [5.762, 5.762, 9.043], [3.841, 5.762, 10.434]]}, "structure_after_relaxing": {"cell_A": [[7.682, 0.0, 0.0], [0.0, 7.682, 0.0], [0.0, 0.0, 11.097]], "symbols": ["Si", "Si", "Si", "Si", "Si", "Si", "Si", "Si", "Si", "Si", "Si", "Si", "Si", "Si", "Si", "Si", "Si", "Si", "Si", "Si", "Si", "Sn", "Si", "Si", "Si", "Si", "Si", "Si", "Si", "Si", "Si", "Sn"], "positions_A": [[0.002, 0.002, 0.692], [1.902, 0.019, 2.108], [1.901, 1.94, 3.468], [0.016, 1.938, 4.826], [0.109, 0.015, 6.114], [1.897, 0.024, 7.591], [1.916, 1.925, 9.017], [0.019, 1.939, 10.433], [0.024, 3.839, 0.718], [1.903, 3.825, 2.11], [1.92, 5.743, 3.444], [0.017, 5.739, 4.826], [0.002, 3.817, 6.218], [1.902, 3.822, 7.6], [1.808, 5.765, 8.906], [0.031, 5.742, 10.426], [3.842, 0.115, 0.794], [5.782, 0.019, 2.108], [5.78, 1.921, 3.492], [3.822, 1.939, 4.828], [3.726, -0.001, 6.142], [5.775, 0.021, 7.607], [5.758, 2.033, 9.127], [3.817, 1.944, 10.442], [3.826, 3.732, 0.822], [5.784, 3.824, 2.11], [5.761, 5.762, 3.468], [3.822, 5.741, 4.828], [3.839, 3.839, 6.244], [5.781, 3.81, 7.608], [5.885, 5.638, 9.017], [3.82, 5.748, 10.427]]}}, "superlattice_before_relaxing": {"cell_A": [[7.682, 0.0, 0.0], [0.0, 7.682, 0.0], [0.0, 0.0, 33.538]], "symbols": ["Si", "Ge", "Ge", "Si", "Si", "Si", "Ge", "Si", "Ge", "Ge", "Si", "Si", "Ge", "Ge", "Si", "Ge", "Ge", "Si", "Ge", "Si", "Ge", "Si", "Ge", "Ge", "Ge", "Ge", "Si", "Ge", "Ge", "Si", "Si", "Ge", "Si", "Ge", "Ge", "Si", "Ge", "Ge", "Si", "Si", "Ge", "Si", "Ge", "Si", "Ge", "Ge", "Si", "Ge", "Si", "Si", "Si", "Si", "Si", "Si", "Si", "Si", "Si", "Si", "Si", "Si", "Si", "Si", "Si", "Si", "Si", "Si", "Si", "Si", "Si", "Sn", "Si", "Si", "Si", "Si", "Si", "Si", "Si", "Si", "Si", "Sn", "Si", "Si", "Si", "Si", "Si", "Si", "Si", "Si", "Si", "Si", "Si", "Si", "Si", "Si", "Si", "Si"], "positions_A": [[7.653, 0.014, 0.704], [1.887, 7.662, 2.116], [1.914, 1.913, 3.576], [7.674, 1.889, 4.97], [7.681, 7.668, 6.335], [1.888, 7.659, 7.725], [1.882, 1.88, 9.151], [7.672, 1.889, 10.579], [7.682, 3.828, 0.676], [1.908, 3.864, 2.146], [1.884, 5.773, 3.544], [7.675, 5.795, 4.918], [7.652, 3.855, 6.305], [1.909, 3.861, 7.751], [1.911, 5.796, 9.122], [7.675, 5.797, 10.524], [3.871, 7.666, 0.732], [5.795, 7.66, 2.117], [5.769, 1.88, 3.547], [3.85, 1.906, 4.947], [3.841, 0.012, 6.363], [5.793, 7.661, 7.725], [5.8, 1.914, 9.122], [3.849, 1.909, 10.552], [3.841, 3.858, 0.704], [5.774, 3.862, 2.145], [5.799, 5.797, 3.519], [3.848, 5.773, 4.888], [3.872, 3.826, 6.334], [5.775, 3.863, 7.749], [5.771, 5.77, 9.097], [3.848, 5.775, 10.494], [7.653, 0.014, 11.965], [1.887, 7.662, 13.377], [1.914, 1.913, 14.838], [7.674, 1.889, 16.231], [7.682, 3.828, 11.937], [1.908, 3.864, 13.407], [1.884, 5.773, 14.805], [7.675, 5.795, 16.179], [3.871, 7.666, 11.993], [5.795, 7.66, 13.378], [5.769, 1.88, 14.808], [3.85, 1.906, 16.208], [3.841, 3.858, 11.965], [5.774, 3.862, 13.407], [5.799, 5.797, 14.78], [3.848, 5.773, 16.149], [0.002, 0.002, 17.583], [1.902, 0.019, 19.0], [1.901, 1.94, 20.36], [0.016, 1.938, 21.718], [0.109, 0.015, 23.005], [1.897, 0.024, 24.483], [1.916, 1.925, 25.908], [0.019, 1.939, 27.325], [0.024, 3.839, 17.61], [1.903, 3.825, 19.002], [1.92, 5.743, 20.335], [0.017, 5.739, 21.718], [0.002, 3.817, 23.11], [1.902, 3.822, 24.492], [1.808, 5.765, 25.798], [0.031, 5.742, 27.317], [3.842, 0.115, 17.686], [5.782, 0.019, 18.999], [5.78, 1.921, 20.384], [3.822, 1.939, 21.72], [3.726, 7.681, 23.033], [5.775, 0.021, 24.499], [5.758, 2.033, 26.019], [3.817, 1.944, 27.334], [3.826, 3.732, 17.714], [5.784, 3.824, 19.001], [5.761, 5.762, 20.36], [3.822, 5.741, 21.72], [3.839, 3.839, 23.136], [5.781, 3.81, 24.499], [5.885, 5.638, 25.908], [3.82, 5.748, 27.318], [0.002, 0.002, 28.681], [1.902, 0.019, 30.097], [1.901, 1.94, 31.457], [0.016, 1.938, 32.815], [0.024, 3.839, 28.707], [1.903, 3.825, 30.099], [1.92, 5.743, 31.433], [0.017, 5.739, 32.815], [3.842, 0.115, 28.784], [5.782, 0.019, 30.097], [5.78, 1.921, 31.481], [3.822, 1.939, 32.817], [3.826, 3.732, 28.812], [5.784, 3.824, 30.099], [5.761, 5.762, 31.457], [3.822, 5.741, 32.817]]}, "superlattice_after_relaxing": {"cell_A": [[7.682, 0.0, 0.0], [0.0, 7.682, 0.0], [0.0, 0.0, 33.538]], "symbols": ["Si", "Ge", "Ge", "Si", "Si", "Si", "Ge", "Si", "Ge", "Ge", "Si", "Si", "Ge", "Ge", "Si", "Ge", "Ge", "Si", "Ge", "Si", "Ge", "Si", "Ge", "Ge", "Ge", "Ge", "Si", "Ge", "Ge", "Si", "Si", "Ge", "Si", "Ge", "Ge", "Si", "Ge", "Ge", "Si", "Si", "Ge", "Si", "Ge", "Si", "Ge", "Ge", "Si", "Ge", "Si", "Si", "Si", "Si", "Si", "Si", "Si", "Si", "Si", "Si", "Si", "Si", "Si", "Si", "Si", "Si", "Si", "Si", "Si", "Si", "Si", "Sn", "Si", "Si", "Si", "Si", "Si", "Si", "Si", "Si", "Si", "Sn", "Si", "Si", "Si", "Si", "Si", "Si", "Si", "Si", "Si", "Si", "Si", "Si", "Si", "Si", "Si", "Si"], "positions_A": [[7.654, -0.016, 0.698], [1.899, 7.657, 2.099], [1.916, 1.912, 3.563], [7.675, 1.887, 4.962], [7.681, 7.666, 6.331], [1.885, 7.659, 7.731], [1.878, 1.877, 9.167], [7.671, 1.888, 10.604], [7.681, 3.854, 0.665], [1.917, 3.866, 2.128], [1.896, 5.771, 3.536], [7.676, 5.794, 4.904], [7.652, 3.856, 6.302], [1.907, 3.859, 7.761], [1.909, 5.797, 9.135], [7.674, 5.797, 10.545], [3.874, 7.673, 0.679], [5.785, 7.655, 2.099], [5.769, 1.877, 3.534], [3.851, 1.906, 4.942], [3.841, 0.015, 6.37], [5.796, 7.661, 7.731], [5.802, 1.912, 9.137], [3.848, 1.906, 10.572], [3.844, 3.848, 0.66], [5.767, 3.863, 2.131], [5.788, 5.797, 3.511], [3.849, 5.773, 4.896], [3.873, 3.822, 6.341], [5.778, 3.862, 7.758], [5.772, 5.77, 9.109], [3.847, 5.778, 10.51], [7.652, 0.013, 11.994], [1.882, 7.662, 13.416], [1.916, 1.916, 14.879], [7.671, 1.913, 16.275], [7.682, 3.828, 11.967], [1.911, 3.867, 13.441], [1.883, 5.772, 14.85], [7.672, 5.772, 16.233], [3.871, 7.664, 12.025], [5.797, 7.66, 13.416], [5.766, 1.885, 14.846], [3.852, 1.906, 16.264], [3.839, 3.86, 11.985], [5.769, 3.865, 13.436], [5.799, 5.795, 14.821], [3.85, 5.779, 16.202], [-0.003, -0.007, 17.63], [1.922, -0.007, 18.993], [1.93, 1.956, 20.298], [0.022, 1.947, 21.653], [0.112, 0.03, 22.974], [1.893, 0.03, 24.469], [1.916, 1.928, 25.898], [0.025, 1.945, 27.316], [-0.02, 3.851, 17.599], [1.925, 3.849, 18.919], [1.922, 5.725, 20.325], [0.021, 5.734, 21.713], [0.003, 3.805, 23.087], [1.898, 3.819, 24.479], [1.806, 5.765, 25.781], [0.037, 5.737, 27.31], [3.842, 0.008, 17.638], [5.759, -0.007, 19.0], [5.75, 1.924, 20.349], [3.816, 1.946, 21.708], [3.721, 7.685, 23.022], [5.778, 0.026, 24.486], [5.758, 2.039, 26.017], [3.812, 1.955, 27.33], [3.86, 3.834, 17.594], [5.755, 3.85, 18.989], [5.757, 5.759, 20.375], [3.816, 5.735, 21.721], [3.838, 3.837, 23.133], [5.785, 3.806, 24.487], [5.887, 5.634, 25.9], [3.815, 5.74, 27.316], [0.005, 0.004, 28.661], [1.9, 0.025, 30.078], [1.888, 1.896, 31.505], [-0.009, 1.884, 32.875], [0.041, 3.837, 28.713], [1.892, 3.818, 30.16], [1.916, 5.785, 31.451], [-0.008, 5.797, 32.811], [3.841, 0.121, 28.768], [5.787, 0.026, 30.071], [5.798, 1.916, 31.472], [3.852, 1.911, 32.806], [3.809, 3.729, 28.836], [5.794, 3.819, 30.087], [5.768, 5.769, 31.42], [3.851, 5.77, 32.786]]}, "run_times": ["r²SCAN+rVV10 relaxation of a strained layer in VASP, 2 runs (32 atoms): 824 to 1,274 s each on 16 vCPUs (Intel Xeon).", "r²SCAN and HSE06 levels of a strained layer in VASP, 2 runs (32 atoms): 352 to 2,419 s each on 16 vCPUs (AMD EPYC, Intel Xeon).", "r²SCAN levels of a strained layer, without and with spin–orbit coupling, in VASP, 2 runs (32 atoms): 290 to 833 s each on 16 vCPUs (AMD EPYC, Intel Xeon).", "r²SCAN relaxation of the superlattice in VASP (96 atoms): 1,216 s on 60 vCPUs (AMD EPYC)."]}